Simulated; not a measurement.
{"formula": "ZnTa2O6", "space_group": "Pbcn", "property": "pair of antisites", "of": {"defect": "Ta and Zn on each other's sites", "charge": 0}, "method": {"name": "r²SCAN supercell, relaxed in a fixed cell", "program": "dft", "known_error": "It wasn't checked against measurement; in seven tests a larger cell changed it by up to 0.34 eV, and may change it by more where the two atoms aren't neighbours or leave their sites."}, "notes": ["Two nearby atoms of unlike elements, from among Ta and Zn, were exchanged in a supercell of 144 atoms that repeats every 10.1 Å, and all atoms were relaxed in the fixed cell.", "Only the neutral defect was calculated, though in a crystal with a gap a charged one may cost less.", "An element's sites are numbered in the order in which the structure lists them.", "The values leave out spin–orbit coupling.", "The remaining notes are on the crystal's structure and ground state.", "In a wide-gap oxide of Ti, V, Nb, Ta, Mo or W, the gap in r²SCAN is typically 0 to 15% below the measured edge of absorption, by our tests."], "structure": {"cell": {"a": 4.707, "b": 17.119, "c": 5.059}, "sites": [["Zn", "4c", 0, 0.1022, 0.25], ["Ta", "4c", 0, 0.444, 0.25], ["Ta", "4c", 0, 0.7802, 0.25], ["O", "8d", 0.2187, 0.4646, 0.5719], ["O", "8d", 0.2299, 0.1286, 0.5987], ["O", "8d", 0.239, 0.2106, 0.0738]], "relaxed_in": "r²SCAN", "starting_structure": "a measured one from the Crystallography Open Database"}, "values": {"energy_to_exchange_two_nearby_atoms_eV": 0.58}, "ground_state": {"method": "r²SCAN", "program": "dft", "energy_above_hull_meV_per_atom": 0, "magnetic_order": "none"}, "notes_on_the_results": {"notes": ["The cheapest pair is Ta2–Zn (3.23 Å), whose exchange takes 0.58 eV.", "The mean distance to the atoms that were nearest to each site goes from 1.99 to 2.11 Å with Zn on Ta2's site (6 O, which end at 1.97 to 2.32 Å) and from 2.04 to 1.96 Å with Ta on Zn's site (4 O).", "The crystal's gap in r²SCAN is 3.53 eV, and the swap leaves no level deep in it, and no free electrons or holes.", "A learned potential (PET-OMat) gave DFT its first guess, and found no other low minimum by pushing the atoms around this pair, leaving aside any in which it goes back. Further pairs were relaxed only with that potential, which puts Ta1–Zn (3.54 Å) and Ta1–Zn (3.59 Å) higher, though it can misrank them."]}, "run_times": {"this_property": ["Choice of a supercell: 1 s on 16 vCPUs (Intel Xeon).", "The learned potential PET-OMat, relaxations of a supercell with an antisite pair (144 atoms, 3 defect positions): 76 s on 16 vCPUs (Intel Xeon).", "r²SCAN relaxation in a fixed cell, 2 runs (144 atoms, 4 k-points): 50 s (5 steps) and 64 s (6 steps) on 16 vCPUs (AMD EPYC).", "r²SCAN single point, 4 runs: from 13 s (36 atoms, 64 k-points) to 2.5 min (144 atoms, 16 k-points) on 16 vCPUs (AMD EPYC), summing to 5.0 min.", "Together these used 2.2 vCPU-hours.", "Its runs, timed or not, include those on the perfect crystal."]}}